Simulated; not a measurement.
{"formula": "Na2CaP4O12", "space_group": "P4/nbm", "property": "band gap", "method": {"name": "HSE06, without phonons or spin–orbit coupling, but for the values that name the coupling", "program": "dft"}, "structure": {"origin_choice": 2, "cell": {"a": 9.645, "c": 4.95}, "sites": [["Na", "4e", 0, 0, 0], ["Ca", "2a", 0.25, 0.25, 0], ["P", "8l", 0.5319, 0.25, 0.5], ["O", "8m", 0.1369, 0.8631, 0.3712], ["O", "16n", 0.0436, 0.1889, 0.2672]], "relaxed_in": "r²SCAN", "starting_structure": "a measured one from the Crystallography Open Database"}, "values": {"band_gap_eV": 7.51, "gap_type": "direct", "valence_top_at": "Γ", "conduction_bottom_at": "Γ", "least_direct_gap_eV": 7.51, "band_gap_with_spin_orbit_eV": 7.51}, "ground_state": {"method": "r²SCAN", "program": "dft", "energy_above_hull_meV_per_atom": 0, "band_gap_eV": 6.35, "magnetic_order": "none"}, "notes_on_the_results": {"notes": ["Spin–orbit coupling doesn't change the gap in r²SCAN on this structure, and so is taken not to change HSE06's."], "on_the_method": {"known_error": "In our tests on 19 crystals other than halides to which it gave over 6 eV, HSE06 missed the measured gap, mostly an edge of absorption, by 0.65 eV on average, and was usually too narrow."}}, "run_times": {"this_property": ["HSE06 single point with band energies (38 atoms, 12 k-points, bands at 3 k-points): 48 s on 16 vCPUs (AMD EPYC).", "r²SCAN+SOC single point with band energies (38 atoms, 24 k-points, with a search for the band edges over many further k-points): 34 s on 16 vCPUs (AMD EPYC).", "Together these used 22 vCPU-minutes.", "Of these, the runs added for a study of the band edges with spin–orbit coupling (methods run: r²SCAN+SOC) used 9.1 vCPU-minutes.", "A calculation may also rest on runs that weren't added for it."]}}